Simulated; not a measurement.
{"formula": "BaMgO2", "space_group": "P4/nmm", "property": "spin–orbit splittings at the band edges", "method": {"name": "r²SCAN with spin–orbit coupling", "program": "dft", "known_error": "In our tests on 11 semiconductors with no atom heavier than tellurium, r²SCAN's split-off energies were typically 5% under the measured ones (in Carrier and Wei, arXiv:cond-mat/0403409), while its gaps are usually too narrow, and its spin splittings have had only one test against measurement (Sakano et al., arXiv:1205.3005)."}, "notes": ["The bands, and so the gap, were made self-consistent with spin–orbit coupling, with no atom moved.", "The crystal has an inversion, which with time reversal keeps every level twofold, so no band's spins are split.", "Coordinates of k are in the reciprocal axes of the conventional cell.", "The remaining notes are on the crystal's structure and ground state.", "The gap in r²SCAN is typically 20 to 30% too narrow, by our tests."], "values": {"r²SCAN_gap_without_the_coupling_eV": 3.19, "r²SCAN_gap_with_the_coupling_eV": 3.19, "valence_top_at": "near k = (0.42, 0.42, 0)", "conduction_bottom_at": "Γ", "valence_spin_splitting_meV": 0, "valence_spin_splitting_coefficient_α_eV_Å": 0, "conduction_spin_splitting_meV": 0, "conduction_spin_splitting_coefficient_α_eV_Å": 0}, "structure": {"origin_choice": 2, "cell": {"a": 3.935, "c": 7.8}, "sites": [["Ba", "2c", 0.25, 0.25, 0.3226], ["Mg", "2c", 0.25, 0.25, 0.9211], ["O", "2a", 0.75, 0.25, 0], ["O", "2c", 0.25, 0.25, 0.661]], "relaxed_in": "r²SCAN", "starting_structure": "a calculated one from the Alexandria database"}, "ground_state": {"method": "r²SCAN", "program": "dft", "energy_above_hull_meV_per_atom": 35, "magnetic_order": "none"}, "notes_on_the_results": {"notes": ["Without the coupling, neither edge is a threefold level that lies clear of the other bands, so no split-off energy is given."]}, "run_times": {"this_property": ["r²SCAN+SOC single point with band energies (8 atoms, 64 k-points, with a search for the band edges): 31 s on 16 vCPUs (AMD EPYC)."]}}